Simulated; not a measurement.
{"formula": "Al2TiO5", "space_group": "Cmcm", "property": "surface energy and band edges", "of": {"face": "(0 1 1)", "termination": "O, with TiO at 0.56 Å beneath it as cut"}, "method": {"name": "r²SCAN on a slab, with HSE06 for the band edges that are marked so", "program": "dft", "known_error": "In our tests on ten faces, ionisation energies were on average 0.4 eV off in HSE06 and 0.8 in r²SCAN, and up to 1.1 and 1.7 too low (MgO), and seven faces' affinities 0.3 and 0.4 eV off on average, and up to 0.9 and 1.2; the surface energy is untested."}, "notes": ["The cut isn't flat, but goes round some atoms.", "The cut breaks 12.4 Al–O (1.83 to 2.08 Å) and 4.1 Ti–O (2.14 Å) bonds per nm², for the two new faces together.", "The slab is bare and stoichiometric. A learned potential (PET-OMat) chose its cut and starting positions, from which r²SCAN relaxed it, with its middle held. A reconstruction may have been missed.", "The remaining notes are on the crystal's structure and ground state.", "In a wide-gap oxide of Ti, V, Nb, Ta, Mo or W, the gap in r²SCAN is typically 0 to 15% below the measured edge of absorption, by our tests."], "values": {"surface_energy_J_per_m2": 0.99, "ionisation_energy_eV": 7.11, "electron_affinity_eV": 3.64, "ionisation_energy_hse06_eV": 7.85, "electron_affinity_hse06_eV": 3.09, "gap_at_face_eV": 3.47, "tensile_surface_stress_averaged_over_directions_N_per_m": 1.9, "outer_atoms_move_out_from_slab_middle_A": {"O": -0.14}}, "structure": {"cell": {"a": 3.592, "b": 9.346, "c": 9.67}, "sites": [["Al", "8f", 0, 0.1405, 0.0557], ["Ti", "4c", 0, 0.8159, 0.25], ["O", "4c", 0, 0.2359, 0.25], ["O", "8f", 0, 0.0445, 0.617], ["O", "8f", 0, 0.3125, 0.5665]], "relaxed_in": "r²SCAN", "starting_structure": "a calculated one from the Materials Project", "slab": {"atoms": 96, "thickness_A": 20.2, "surface_cell": {"a": 3.59, "b": 13.45, "gamma": 90.0}}}, "ground_state": {"method": "r²SCAN", "program": "dft", "energy_above_hull_meV_per_atom": 22, "magnetic_order": "none"}, "run_times": {"this_property": ["The learned potential PET-OMat, first guess at the structure, which DFT may not use (16 atoms): 9 s on 4 vCPUs (Intel Xeon).", "The learned potential PET-OMat, screening and relaxations of candidate slabs, 4 runs: from 49 s (at most 128 atoms, 1 face) to 7.2 min (at most 128 atoms, 14 faces) on 16 vCPUs, summing to 13 min.", "r²SCAN relaxation in a fixed cell, 6 runs (cell with vacuum): from 30 s (48 atoms, 10 k-points, 4 steps) to 5.1 min (144 atoms, 4 k-points, 6 steps) on 16 vCPUs (AMD EPYC), summing to 14 min.", "r²SCAN single point, 7 runs (cell with vacuum): from 10 s (48 atoms, 18 k-points) to 1.7 min (144 atoms, 9 k-points) on 16 vCPUs, summing to 5.0 min.", "r²SCAN single point, 5 runs: from 9 s (16 atoms, 108 k-points) to 53 s (64 atoms, 4 k-points, cell with vacuum) on 4 vCPUs (Intel Xeon), summing to 2.5 min.", "r²SCAN single point with band energies, 3 runs (cell with vacuum): from 2.5 min (80 atoms, 18 k-points, bands at 23 k-points) to 3.3 min (96 atoms, 12 k-points, bands at 23 k-points) on 16 vCPUs, summing to 9.1 min.", "r²SCAN single point with band energies, 2 runs (16 atoms, bands at 1 k-point): 4 s (48 k-points) and 4 s (81 k-points) on 4 vCPUs (AMD EPYC).", "HSE06 single point with band energies (16 atoms, 48 k-points, bands at 3 k-points): 51 s on 16 vCPUs (AMD EPYC).", "HSE06 single point, 3 runs (cell with vacuum): from 4.1 min (48 atoms, 8 k-points) to 99 min (96 atoms, 4 k-points) on 16 vCPUs, summing to 1.8 h.", "Together these used 41 vCPU-hours.", "These runs were for 3 cuts of its faces together."]}}